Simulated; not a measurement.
{"formula": "Tl3BSe3", "space_group": "P2_1/m", "property": "self-trapping of a carrier as a small polaron", "of": {"carrier": "electron"}, "method": {"name": "r²SCAN+rVV10 supercell at one k-point, searched from several distortions in PBEsol, with the carrier's self-interaction avoided by taking its energy from an orbital of the distorted, neutral cell and its forces from a run with a twentieth of it", "program": "VASP 6.6.1, with our DFT code for the permittivities", "known_error": "In 34 cases in oxides and halides, of which only three were free holes, it agreed with measurement on whether a carrier traps itself."}, "notes": ["A starting distortion around a single atom was calculated for Tl and B, and for no other element.", "Only a few of the crystal's bonds and sites were distorted, so a trap elsewhere isn't ruled out.", "The values leave out spin–orbit coupling.", "The remaining notes are on the crystal's structure and ground state.", "Without spin–orbit coupling, a narrow gap in r²SCAN+rVV10 of a compound of Sb, Te, Hg or Tl can be too wide as well as too narrow.", "With spin–orbit coupling a gap in r²SCAN+rVV10 is usually too narrow, so it needn't be nearer the real one than the gap without."], "values": {"trapping_energy_eV": 0.0}, "structure": {"cell": {"a": 5.546, "b": 10.098, "c": 6.832, "beta": 97.01}, "sites": [["Tl", "2e", 0.1921, 0.25, 0.0201], ["Tl", "4f", 0.2679, 0.5571, 0.6672], ["B", "2e", 0.6071, 0.25, 0.7389], ["Se", "2e", 0.3106, 0.25, 0.5519], ["Se", "4f", 0.2456, 0.5822, 0.1669]], "relaxed_in": "r²SCAN+rVV10", "starting_structure": "a measured one from the Crystallography Open Database"}, "ground_state": {"method": "r²SCAN+rVV10", "program": "our DFT code", "energy_above_hull_meV_per_atom": 0, "magnetic_order": "none"}, "notes_on_the_results": {"notes": ["The supercell has 56 atoms, and its images lie 12.2 Å apart. In that cell, at one mean-value k-point, away from Γ, VASP relaxed five starting distortions with PBEsol, in which none bound the electron, and then the likeliest of them with r²SCAN+rVV10. In r²SCAN+rVV10, at that k-point, the undistorted cell's lowest empty orbital is 68% on Tl, 18% on Se and 13% on B, counting only what lies within spheres about the atoms, which would miss much of it if it is s-like.", "No self-trapped electron was found. From the likeliest starting structure it spread too far to count as localised in both functionals, even when the forces that it exerts on the atoms were artificially increased. So the trapping energy is given as 0. A large polaron, wider than the cell, isn't ruled out."]}, "run_times": {"this_property": ["Our DFT code, r²SCAN single point (14 atoms, 24 k-points): 13 s on 4 vCPUs (AMD EPYC).", "Our DFT code, r²SCAN single point (14 atoms, 108 k-points): 11 s on 16 vCPUs (AMD EPYC).", "Our DFT code, r²SCAN single point with band energies, 3 runs (14 atoms, 24 k-points): from 10 s (bands at 57 k-points) to 13 s (bands at 78 k-points) on 16 vCPUs (AMD EPYC), summing to 33 s.", "Our DFT code, r²SCAN DFPT Γ-point phonons, permittivity and Born charges with their ground state (14 atoms, 60 k-points, further k-points of its own for the field's response): 2.7 min on 16 vCPUs (AMD EPYC)."]}}